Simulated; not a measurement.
{"formula": "ZrZnIn", "space_group": "Cmmm", "property": "orbital make-up of the electronic states", "method": {"name": "r²SCAN, with Löwdin's projections of the states", "program": "our DFT code", "known_error": "In our tests on 61 crystals, our DFT code and VASP agreed within 0.05 eV on a centre and 1 point on a share nine times in ten, but another choice of orbitals often changes a share by 10 to 60% of itself, and typically moves a centre by 0.1 eV, or by 0.3 for an early metal's d and 0.7 for a metal's p."}, "notes": ["Our DFT code projects the states on free atoms' orbitals, made orthogonal by Löwdin's method, and our own script averages over energy, so counts and shares are approximate.", "A shell's centre is the mean energy of the middle 80% of its filled states, over all its element's atoms, and its marks are the means around their 10% and 90% points. Its count includes its share of the bonds, so a formally empty shell has one too.", "In our tests against measurement (in arXiv:1505.05245 and arXiv:2007.11150), r²SCAN put the d states of Zn and Cd 1.6 to 3.2 eV too high.", "Energies are from the Fermi level, and states are counted down to −17 eV. A shell may have gaps between its marks, so its centre is a mean and needn't be a level. Weight in a distant band can pull a mark far out, and the centre too.", "Densities of states are of both spins, and are converged to about 5%, except beside narrow peaks and in dips. Those at the Fermi level are averaged over about 0.1 eV, so beside a steep edge they take in its tail.", "The rest of the states lies in shells that aren't named, such as most elements' outer s, or in no orbital, as between the atoms. Most metals' empty p shells aren't projected on, so their neighbours' counts and shares take in part of that weight.", "These states are calculated without spin–orbit coupling, which would split In 5p."], "values": {"filled_shells": {"Zr 4d": {"electrons_per_atom": 3.4, "centre_eV": -1.64, "lower_mark_eV": -5.1, "upper_mark_eV": -0.4}, "Zn 3d": {"electrons_per_atom": 9.9, "centre_eV": -7.22, "lower_mark_eV": -7.5, "upper_mark_eV": -7.0}, "In 5s": {"electrons_per_atom": 1.2, "centre_eV": -5.91, "lower_mark_eV": -8.3, "upper_mark_eV": -2.5}, "In 5p": {"electrons_per_atom": 2.5, "centre_eV": -2.83, "lower_mark_eV": -6.7, "upper_mark_eV": -0.7}}, "states_at_the_fermi_level_per_eV_per_atom": 0.41, "mean_states_per_eV_per_atom_in_ranges_from_the_fermi_level": {"−1.5 to 0 eV": 0.71, "−0.3 to 0 eV": 0.46, "0 to 0.3 eV": 0.4, "0 to 1.5 eV": 0.38}, "shares_at_the_fermi_level_percent": {"Zr 4d": 70, "In 5p": 17, "In 5s": 1, "Zn 3d": 1, "the rest": 11}, "states_at_the_fermi_level_per_eV_per_atom_of_its_element": {"Zr 4d": 0.86, "Zn 3d": 0.01, "In 5s": 0.016, "In 5p": 0.21}}, "structure": {"cell": {"a": 4.213, "b": 12.96, "c": 4.303}, "sites": [["Zr", "4i", 0, 0.3465, 0], ["Zn", "2a", 0, 0, 0], ["Zn", "2c", 0.5, 0, 0.5], ["In", "4j", 0, 0.1635, 0.5]], "relaxed_in": "r²SCAN", "starting_structure": "a calculated one from the Open Quantum Materials Database"}, "ground_state": {"method": "r²SCAN", "program": "our DFT code", "energy_above_hull_meV_per_atom": 28, "magnetic_order": "none"}, "notes_on_the_results": {"notes": ["Within 1.5 eV of the Fermi level the density of states, per eV and atom and averaged over about 0.1 eV, is highest (0.92) at −0.70 eV. It stays above half of that from −1.88 to −0.43 eV, which reaches beyond those 1.5 eV. Within 1.5 eV of the Fermi level it is lowest (0.26) at +0.95 eV."]}, "run_times": {"this_property": ["Our DFT code, r²SCAN single point with density of states (6 atoms, 648 k-points, 3,840-point k-mesh for the density of states): 27 s on 16 vCPUs (AMD EPYC)."]}}